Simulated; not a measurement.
{"formula": "CuCoF5", "space_group": "Immm", "property": "magnetic ground state among collinear orders", "method": {"name": "r²SCAN+U (U = 2.3 eV on Co)", "program": "dft", "known_error": "On oxides and halides with a U in our tests, it told rightly whether a magnet has a net moment or is an antiferromagnet in 158 of 184, missed measured ordered moments by 0.3 μB on average, and gave an order to 10 of 11 that really have none. Its competing phases and elements may have used any of our builds. Put on one zero, their energies agreed within 0.13 meV per atom in nine of ten, but about one magnetic run in fifty ended in another state."}, "notes": ["The moments are spins alone, and a site's is that within a sphere whose radius is about 0.4 of its atom's shortest bond.", "A label such as F2 counts that element's sites, in the structure's order."], "caution": "Some of these results are doubtful; see the notes after them.", "values": {"magnetic_order": "antiferromagnetic", "kind_of_order_is_decided_in_this_method": true, "net_moment_μB_per_formula_unit": 0.0, "site_moments_μB": {"Cu": [0.77, -0.77], "Co": [2.96, -2.96], "F2": [0.05, -0.05], "F3": [0.2, -0.2]}, "list_of_orders": [{"order": "the ground state's order (spins opposed in all of the Cu–Cu pairs at 3.59 Å, half of the Co–Cu pairs at 3.62 Å and none at 4.01 Å)", "energy_meV_per_magnetic_atom": -58}, {"order": "spins opposed in all of the Cu–Cu pairs at 3.59 Å, half of the Co–Cu pairs at 3.62 Å and half at 4.01 Å", "energy_meV_per_magnetic_atom": -48}, {"order": "spins opposed in all of the Cu–Cu pairs at 3.59 Å, half of the Co–Cu pairs at 3.62 Å and all at 4.01 Å", "energy_meV_per_magnetic_atom": -38}, {"order": "parallel spins", "energy_meV_per_magnetic_atom": 0}, {"order": "Co opposed to Cu (spins opposed in none of the Cu–Cu pairs at 3.59 Å, all of the Co–Cu pairs at 3.62 Å and all at 4.01 Å)", "energy_meV_per_magnetic_atom": 3.7}]}, "structure": {"cell": {"a": 3.578, "b": 6.28, "c": 7.995}, "sites": [["Cu", "2a", 0, 0, 0], ["Co", "2c", 0.5, 0.5, 0], ["F", "2b", 0, 0.5, 0.5], ["F", "4g", 0, 0.3098, 0], ["F", "4i", 0, 0, 0.279]], "relaxed_in": "r²SCAN+U (U = 2.3 eV on Co)", "starting_structure": "a calculated one from the Alexandria database"}, "ground_state": {"method": "r²SCAN+U", "program": "dft", "energy_above_hull_meV_per_atom": 88}, "notes_on_the_results": {"notes": ["By their coarse meshes of k-points, the list's energies can be several meV off.", "Another structure of this formula, one built by analogy with a form of AgCoF₅, in space group C2/c, lies 71 meV per atom below the crystal.", "Spins are opposed in all of the Co–Co pairs at 3.58 Å and in all of the Cu–Cu pairs at 3.58 Å. The spins form alternating (110) layers, 3.1 Å apart. The pairs that F bridges at over 140° are Cu–F–Cu at 3.58 Å (180°), all opposed; and Co–F–Cu at 4.00 Å (180°), all parallel.", "This is the lowest state found from 13 collinear starts. The list's distances and energies, per Cu or Co atom, are from rougher runs with fewer k-points, on the structure relaxed from parallel spins. With the two compared states relaxed and with the full k-points, this state lies 59 meV per Cu or Co atom below parallel spins. The list leaves out further states, from −32 up.", "The electrons with a U may settle in several states, and this is the lowest that a search found in this cell.", "The crystal has moments on Cu, which has no U, and in our tests on such compounds the gap in r²SCAN+U was typically a third of HSE06's."]}}